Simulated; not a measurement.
{"formula": "CsRbTlBr3", "space_group": "P2_1/m", "property": "electric field gradients and quadrupole couplings", "method": {"name": "r²SCAN+rVV10", "program": "dft", "known_error": "In our tests on 74 crystals, 83 quadrupole couplings of various elements lay typically 10% from the measured ones, and within 25% four times in five, though small ones can be far off."}, "notes": ["The gradients are for atoms at rest. Vzz is the tensor's principal value of largest size. A coupling is the size of eQVzz/h, for the isotope's tabulated quadrupole moment Q (Stone, IAEA, INDC(NDS)-0833, 2021). A site's number counts its element's sites in the structure's order.", "Spin–orbit coupling is left out, which can move the gradients at and beside Tl. In our tests it moved some heavy elements' by next to nothing, and Bi's in Bi₂Se₃ by over half.", "We haven't compared a gradient at Tl with measurement, so the known error doesn't cover it.", "The remaining notes are on the crystal's structure and ground state.", "Without spin–orbit coupling, the gap in r²SCAN+rVV10 of a halide of Tl or Pb is typically about 10% too narrow.", "With spin–orbit coupling a gap in r²SCAN+rVV10 is usually too narrow, so it needn't be nearer the real one than the gap without."], "caution": "Some of these results are doubtful; see the notes after them.", "structure": {"cell": {"a": 8.508, "b": 4.683, "c": 12.646, "beta": 103.1}, "sites": [["Cs", "2e", 0.1547, 0.25, 0.194], ["Rb", "2e", 0.7351, 0.25, 0.4476], ["Tl", "2e", 0.3702, 0.25, 0.8619], ["Br", "2e", 0.0576, 0.25, 0.6673], ["Br", "2e", 0.5492, 0.25, 0.6586], ["Br", "2e", 0.7621, 0.25, 0.0095]], "relaxed_in": "r²SCAN+rVV10", "starting_structure": "a calculated one from the Alexandria database"}, "values": {"sites": {"Cs": {"Vzz_1e21_V_per_m2": -1.06, "asymmetry": 0.94, "isotope": "133Cs", "quadrupole_coupling_size_MHz": 0.088, "highest_NQR_line_MHz": 0.017}, "Rb": {"Vzz_1e21_V_per_m2": -2.23, "asymmetry": 0.08, "isotope": "87Rb", "quadrupole_coupling_size_MHz": 7.21, "highest_NQR_line_MHz": 3.61}, "Tl": {"Vzz_1e21_V_per_m2": 7.28, "asymmetry": 0.45}, "Br1": {"Vzz_1e21_V_per_m2": 5.03, "asymmetry": 0.2, "Vzz_axis": "along its bonds to Rb and Tl", "isotope": "79Br", "quadrupole_coupling_size_MHz": 37.5, "highest_NQR_line_MHz": 18.9}, "Br2": {"Vzz_1e21_V_per_m2": 2.84, "asymmetry": 0.7, "Vzz_axis": "along its bonds to Rb and Tl", "isotope": "79Br", "quadrupole_coupling_size_MHz": 21.2, "highest_NQR_line_MHz": 11.4}, "Br3": {"Vzz_1e21_V_per_m2": -3.7, "asymmetry": 0.1, "Vzz_axis": "at 83° to its shortest bond (to Tl)", "isotope": "79Br", "quadrupole_coupling_size_MHz": 27.6, "highest_NQR_line_MHz": 13.8}}}, "ground_state": {"method": "r²SCAN+rVV10", "program": "dft", "energy_above_hull_meV_per_atom": 45, "magnetic_order": "none"}, "notes_on_the_results": {"notes": ["By Löwdin's projections, Br1's p orbital along the axis of Vzz holds 1.83 electrons, and the two across it 1.88 each on average; Br2's p orbital along the axis of Vzz holds 1.84 electrons, and the two across it 1.88 each on average; Br3's p orbital along the axis of Vzz holds 1.82 electrons, and the two across it 1.78 each on average. These counts move charge from anions to cations, so they compare only between sites with like neighbours, and to about 0.03 electron. In our tests an imbalance of under 0.2 electron followed the gradient poorly.", "Where the asymmetry is near 1, Vzz's sign and axis say little."]}, "run_times": {"this_property": ["r²SCAN+rVV10 single point with electric field gradients (12 atoms, 80 k-points): 13 s on 16 vCPUs (Intel Xeon).", "r²SCAN+rVV10 single point (12 atoms, 80 k-points): 6 s on 16 vCPUs (AMD EPYC).", "Together these used 5.1 vCPU-minutes."]}}